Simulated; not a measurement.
{"series": "A dangling bond takes a halogen from a molecule (the etchant: ClF₃; the atom's end groups: none; the atom's bonds to the solid: 3)", "what_changes": "the surface and its site", "about": "These values are gathered from the members' own records, and the series may have further members that aren't given here. A pair of members is compared in the methods that have both. The methods disagree on it if two put it in opposite orders, each by more than any stated margin, and it's otherwise too close to tell if one is within that margin. Signs are counted likewise. A percentage is null where the mean size is within the margin. Agreement between methods doesn't show that they're right.", "quantities": [{"quantity": "the reaction energy, in eV", "methods_and_checks": [{"for": ["Si(100)-(2×1), with one F on each dimer atom; site 1; (*Si)₂(*SiF)Si"], "about": "Plane-wave PAW DFT on slabs in the DFT code, with no zero-point terms. A learned potential proposed the structures, r²SCAN+rVV10 converged them, and any other method is a single point on those. For five abstractions of H from silanes and germane by H or Br atoms in the gas, whose measured activation energies are 0.03 to 0.22 eV, r²SCAN+rVV10 and HSE06-D3(BJ) gave no barrier, and CCSD(T) on r²SCAN+rVV10's paths was 67% too low, so all missed our mark. RPBE has no dispersion term, so can put a state that dispersion binds, as it does a large adsorbed molecule, far too high. The methods' agreement is therefore also counted without it. A value “on a cluster” is a hybrid's on the slab, corrected to the named method on a cluster that is cut from it, and so isn't independent of that hybrid's."}, {"for": ["Si(111), with one F on each top Si atom; site 1; (*Si)₃Si"], "about": "Plane-wave PAW DFT on slabs in the DFT code, with no zero-point terms. A learned potential proposed the structures, r²SCAN+rVV10 converged them, and any other method is a single point on those. For five abstractions of H from silanes and germane by H or Br atoms in the gas, whose measured activation energies are 0.03 to 0.22 eV, r²SCAN+rVV10 and HSE06-D3(BJ) gave no barrier, and CCSD(T) on r²SCAN+rVV10's paths was 67% too low, so all missed our mark. RPBE has no dispersion term, so can put a state that dispersion binds, as it does a large adsorbed molecule, far too high. The methods' agreement is therefore also counted without it."}], "members": [{"member": "Si(100)-(2×1), with one F on each dimer atom; site 1; (*Si)₂(*SiF)Si", "note": "Its own record lists a doubt.", "r²SCAN+rVV10": -3.61, "HSE06-D3(BJ)": -3.55, "rev-vdW-DF2": -3.5, "RPBE": -3.48, "ωB97M-V on a cluster": -3.71}, {"member": "Si(111), with one F on each top Si atom; site 1; (*Si)₃Si", "note": "Its own record lists a doubt. One of its states has partly filled levels, and so no true spin state.", "r²SCAN+rVV10": -3.63, "HSE06-D3(BJ)": -3.55, "rev-vdW-DF2": -3.52, "RPBE": -3.48}], "agreement": {"margin": 0.03, "all methods but RPBE and ωB97M-V on a cluster": {"on_each_member's_sign": {"agree": 2, "disagree": 0}, "on_each_pair's_order": {"agree": 0, "disagree": 0, "too_close_to_tell": 1}}, "all methods": {"on_each_member's_sign": {"agree": 2, "disagree": 0}, "on_each_pair's_order": {"agree": 0, "disagree": 0, "too_close_to_tell": 1}}, "HSE06-D3(BJ) against r²SCAN+rVV10": {"on_each_member's_sign": {"agree": 2, "disagree": 0}, "on_each_pair's_order": {"agree": 0, "disagree": 0, "too_close_to_tell": 1}, "mean_difference": 0.07, "mean_absolute_difference_as_percent_of_the_mean_size": 1.9, "mean_absolute_difference_in_changes_between_members_as_percent_of_their_mean_size": null}, "rev-vdW-DF2 against r²SCAN+rVV10": {"on_each_member's_sign": {"agree": 2, "disagree": 0}, "on_each_pair's_order": {"agree": 0, "disagree": 0, "too_close_to_tell": 1}, "mean_difference": 0.11, "mean_absolute_difference_as_percent_of_the_mean_size": 3.0, "mean_absolute_difference_in_changes_between_members_as_percent_of_their_mean_size": null}, "RPBE against r²SCAN+rVV10": {"on_each_member's_sign": {"agree": 2, "disagree": 0}, "on_each_pair's_order": {"agree": 0, "disagree": 0, "too_close_to_tell": 1}, "mean_difference": 0.14, "mean_absolute_difference_as_percent_of_the_mean_size": 3.9, "mean_absolute_difference_in_changes_between_members_as_percent_of_their_mean_size": null}}}]}